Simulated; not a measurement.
{"formula": "Na3AlP2", "space_group": "Ibam", "property": "band gap", "method": {"name": "HSE06, without phonons or spin–orbit coupling, but for the values that name the coupling", "program": "dft", "known_error": "In our tests on 150 semiconductors to which it gave 1 to 4 eV, HSE06 missed the measured gap by 0.3 eV on average, and was up to about 1 eV too narrow in ionic ones."}, "notes": ["HSE06's band edges were sought on its k-mesh, at points where the ground state's bands lie at or near their edges, and where its own levels pointed to a narrower gap. So a place that symmetry doesn't fix is usually taken from those bands, and is only rough.", "Coordinates of k are in the reciprocal axes of the conventional cell."], "structure": {"cell": {"a": 6.758, "b": 13.198, "c": 6.003}, "sites": [["Na", "4a", 0, 0, 0.25], ["Na", "8j", 0.1881, 0.3091, 0], ["Al", "4b", 0.5, 0, 0.25], ["P", "8j", 0.1975, 0.6013, 0]], "relaxed_in": "r²SCAN", "starting_structure": "a measured one from the Crystallography Open Database"}, "values": {"band_gap_eV": 2.19, "gap_type": "indirect", "valence_top_at": "near k = (0.55, 0, 0)", "conduction_bottom_at": "near k = (0, 1, 0.27)", "least_direct_gap_eV": 2.34, "least_direct_gap_at": "Γ", "band_gap_with_spin_orbit_eV": 2.19}, "ground_state": {"method": "r²SCAN", "program": "dft", "energy_above_hull_meV_per_atom": 0, "band_gap_eV": 1.87, "magnetic_order": "none"}, "notes_on_the_results": {"notes": ["Spin–orbit coupling doesn't change the gap in r²SCAN on this structure, and so is taken not to change HSE06's."]}, "run_times": {"this_property": ["HSE06 single point with band energies (12 atoms, 32 k-points, bands at 6 k-points): 27 s on 16 vCPUs (AMD EPYC).", "r²SCAN+SOC single point with band energies (12 atoms, 32 k-points, with a search for the band edges over many further k-points): 10 s on 16 vCPUs (AMD EPYC).", "Together these used 9.9 vCPU-minutes.", "Of these, the runs added for a study of the band edges with spin–orbit coupling (methods run: r²SCAN+SOC) used 2.7 vCPU-minutes.", "A calculation may also rest on runs that weren't added for it."]}}